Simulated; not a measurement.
{"formula": "MgFeP2O7", "space_group": "P-1", "property": "band gap and magnetic moments under pressure", "method": {"name": "r²SCAN+U (U = 2.5 eV on Fe), from cells of slightly less and more volume with the shape and atoms relaxed, at 0 K", "program": "dft", "known_error": "In our tests of r²SCAN on nine mostly stiff crystals without moments, the gap's dE/d ln V was on average 1.0 eV from the measured one and its dE/dP 7 meV per GPa, though a soft crystal's error per GPa can be many times that, and those tests say nothing of a magnet's slopes."}, "notes": ["The remaining notes are on the crystal's structure and ground state.", "In our tests on oxides, the gap in r²SCAN with a U missed measured ones by 0.5 eV on average, and was about as often too wide as too narrow.", "r²SCAN+U can choose the wrong magnetic order, or give one to a crystal that really has none."], "caution": "Some of these results are doubtful; see the notes after them.", "values": {"gap_slope_with_pressure_meV_per_GPa": -9.3, "gap_slope_with_log_volume_eV": 1.0, "least_direct_gap_slope_with_log_volume_eV": 0.99, "log_moment_slope_with_log_volume": 0.01, "hydrostatic_bulk_modulus_GPa": 107}, "structure": {"cell": {"a": 5.495, "b": 6.365, "c": 7.343, "alpha": 82.12, "beta": 86.42, "gamma": 72.25}, "sites": [["Mg", "2i", 0.1707, 0.3442, 0.3487], ["Fe", "2i", 0.2384, 0.8435, 0.8028], ["P", "2i", 0.2763, 0.8016, 0.3879], ["P", "2i", 0.3067, 0.3182, 0.908], ["O", "2i", 0.1092, 0.649, 0.4314], ["O", "2i", 0.1245, 0.0422, 0.3309], ["O", "2i", 0.1406, 0.549, 0.8294], ["O", "2i", 0.1918, 0.1356, 0.8887], ["O", "2i", 0.3892, 0.3145, 0.1029], ["O", "2i", 0.4319, 0.7201, 0.2084], ["O", "2i", 0.4577, 0.7785, 0.544]], "relaxed_in": "r²SCAN+U (U = 2.5 eV on Fe)", "starting_structure": "a calculated one from the Materials Project"}, "ground_state": {"method": "r²SCAN+U", "program": "dft", "energy_above_hull_meV_per_atom": 0, "band_gap_eV": 3.61, "magnetic_order": "antiferromagnetic"}, "notes_on_the_results": {"notes": ["With 2% less and more volume (steps of 0.02 in ln V), and the shape and atoms relaxed, in the same magnetic order, the pressure changes by +2.23 and −2.06 GPa, which is a bulk modulus of 107 GPa. Each 1% of volume changes a by 0.55%, b by 0.21% and c by 0.25%, and the angles too.", "The r²SCAN+U gap changes by −23 meV when squeezed and by +17 meV when stretched, so dE/d ln V is 1.00 eV and dE/dP is −9.3 meV per GPa.", "The gap stays direct, so the least direct gap has nearly the same slope.", "The integral of the spin density's size, which is 0.36 μB per atom, changes by −0.02% when squeezed and by +0.02% when stretched, so d ln m/d ln V is 0.01.", "A slope of under 1 eV in the volume is within the method's error, so even its sign is unsure."]}, "run_times": {"this_property": ["r²SCAN+U relaxation in a fixed cell, 11 runs (44 atoms, 90 k-points, spin-polarised): from 1.7 min (3 steps) to 4.2 min (7 steps) on 16 vCPUs (AMD EPYC), summing to 32 min.", "r²SCAN+U single point with band energies, 3 runs (44 atoms, 90 k-points, bands at 53 k-points, spin-polarised): 67 to 76 s each on 16 vCPUs (AMD EPYC), summing to 3.5 min.", "Together these used 9.5 vCPU-hours."]}}